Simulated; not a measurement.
{"series": "The B step (close-packed, with a triangular microfacet) between (111) terraces, on the (331) faces of fluorite crystals", "what_changes": "the crystal", "about": "These values are gathered from the members' own records, and the series may have further members that aren't given here. A pair of members is compared in the methods that have both. The methods disagree on it if two put it in opposite orders, each by more than any stated margin, and it's otherwise too close to tell if one is within that margin. Signs are counted likewise. A percentage is null where the mean size is within the margin. Agreement between methods doesn't show that they're right.", "quantities": [{"quantity": "the step's energy, in meV/Å, with its lowest ending and the chemical potentials midway", "methods_and_checks": ["Single points in VASP on PBEsol's structures, each stretched to the method's own bulk lattice, at 0 K and with no reconstruction. The slabs are about 18 Å thick, with 0.3 eV of smearing. The method missed our check against 13 measured step energies: r²SCAN+rVV10 was within 20% on Cu, Ag, Pt and Pb, but far off on TiN(111) and Nb(110). Its dipoles were 28% and 76% under two measured ones."], "members": [{"member": "CoSi₂", "r²SCAN+rVV10": 174.7, "PBEsol": 168.8, "RPBE": 132.1, "LDA": 180.6}, {"member": "NiSi₂", "r²SCAN+rVV10": 109.5, "PBEsol": 111.2, "RPBE": 83.7, "LDA": 117.1}], "agreement": {"margin": 3.0, "all methods": {"on_each_member's_sign": {"agree": 2, "disagree": 0}, "on_each_pair's_order": {"agree": 1, "disagree": 0}}, "PBEsol against r²SCAN+rVV10": {"on_each_member's_sign": {"agree": 2, "disagree": 0}, "on_each_pair's_order": {"agree": 1, "disagree": 0}, "mean_difference": -2.1, "mean_absolute_difference_as_percent_of_the_mean_size": 2.7, "mean_absolute_difference_in_changes_between_members_as_percent_of_their_mean_size": 11.7}, "RPBE against r²SCAN+rVV10": {"on_each_member's_sign": {"agree": 2, "disagree": 0}, "on_each_pair's_order": {"agree": 1, "disagree": 0}, "mean_difference": -34.2, "mean_absolute_difference_as_percent_of_the_mean_size": 24.1, "mean_absolute_difference_in_changes_between_members_as_percent_of_their_mean_size": 25.8}, "LDA against r²SCAN+rVV10": {"on_each_member's_sign": {"agree": 2, "disagree": 0}, "on_each_pair's_order": {"agree": 1, "disagree": 0}, "mean_difference": 6.75, "mean_absolute_difference_as_percent_of_the_mean_size": 4.8, "mean_absolute_difference_in_changes_between_members_as_percent_of_their_mean_size": 2.6}}}, {"quantity": "the step's dipole, in debye for each period, with its lowest ending and the chemical potentials midway", "methods_and_checks": ["Single points in VASP on PBEsol's structures, each stretched to the method's own bulk lattice, at 0 K and with no reconstruction. The slabs are about 18 Å thick, with 0.3 eV of smearing. The method missed our check against 13 measured step energies: r²SCAN+rVV10 was within 20% on Cu, Ag, Pt and Pb, but far off on TiN(111) and Nb(110). Its dipoles were 28% and 76% under two measured ones."], "members": [{"member": "CoSi₂", "r²SCAN+rVV10": 0.196, "PBEsol": 0.146, "RPBE": 0.166, "LDA": 0.126}, {"member": "NiSi₂", "r²SCAN+rVV10": -0.125, "PBEsol": -0.138, "RPBE": -0.094, "LDA": -0.154}], "agreement": {"margin": 0.02, "all methods": {"on_each_member's_sign": {"agree": 2, "disagree": 0}, "on_each_pair's_order": {"agree": 1, "disagree": 0}}, "PBEsol against r²SCAN+rVV10": {"on_each_member's_sign": {"agree": 2, "disagree": 0}, "on_each_pair's_order": {"agree": 1, "disagree": 0}, "mean_difference": -0.0315, "mean_absolute_difference_as_percent_of_the_mean_size": 19.6, "mean_absolute_difference_in_changes_between_members_as_percent_of_their_mean_size": 11.5}, "RPBE against r²SCAN+rVV10": {"on_each_member's_sign": {"agree": 2, "disagree": 0}, "on_each_pair's_order": {"agree": 1, "disagree": 0}, "mean_difference": 0.0005, "mean_absolute_difference_as_percent_of_the_mean_size": 19.0, "mean_absolute_difference_in_changes_between_members_as_percent_of_their_mean_size": 19.0}, "LDA against r²SCAN+rVV10": {"on_each_member's_sign": {"agree": 2, "disagree": 0}, "on_each_pair's_order": {"agree": 1, "disagree": 0}, "mean_difference": -0.0495, "mean_absolute_difference_as_percent_of_the_mean_size": 30.8, "mean_absolute_difference_in_changes_between_members_as_percent_of_their_mean_size": 12.8}}}]}